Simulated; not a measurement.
{"formula": "C8H12CdCl2N6O6", "space_group": "P-1", "property": "spin–orbit splittings at the band edges", "method": {"name": "r²SCAN with spin–orbit coupling", "program": "dft", "known_error": "In our tests on 11 semiconductors with no atom heavier than tellurium, r²SCAN's split-off energies were typically 5% under the measured ones (in Carrier and Wei, arXiv:cond-mat/0403409), while its gaps are usually too narrow, and its spin splittings have had only one test against measurement (Sakano et al., arXiv:1205.3005)."}, "notes": ["The bands, and so the gap, were made self-consistent with spin–orbit coupling, with no atom moved.", "The crystal has an inversion, which with time reversal keeps every level twofold, so no band's spins are split.", "Coordinates of k are in the reciprocal axes of the conventional cell.", "The remaining notes are on the crystal's structure and ground state.", "The gap in r²SCAN+rVV10 is typically 20 to 30% too narrow, by our tests."], "values": {"r²SCAN_gap_without_the_coupling_eV": 3.17, "r²SCAN_gap_with_the_coupling_eV": 3.17, "valence_top_at": "near k = (−0.04, 0.25, 0.37)", "conduction_bottom_at": "zone-boundary point k = (0.5, 0.5, 0)", "valence_spin_splitting_meV": 0, "valence_spin_splitting_coefficient_α_eV_Å": 0, "conduction_spin_splitting_meV": 0, "conduction_spin_splitting_coefficient_α_eV_Å": 0}, "structure": {"cell": {"a": 7.208, "b": 9.765, "c": 10.818, "alpha": 81.65, "beta": 81.91, "gamma": 77.16}, "sites": [["Cd", "1a", 0, 0, 0], ["Cd", "1d", 0.5, 0, 0], ["C", "2i", 0.0213, 0.313, 0.8537], ["C", "2i", 0.0977, 0.5392, 0.7306], ["C", "2i", 0.1136, 0.1672, 0.7174], ["C", "2i", 0.1469, 0.2998, 0.6583], ["C", "2i", 0.1663, 0.0568, 0.6467], ["C", "2i", 0.2707, 0.2178, 0.4772], ["C", "2i", 0.3018, 0.5583, 0.7263], ["C", "2i", 0.3841, 0.5227, 0.8491], ["O", "2i", 0.1561, 0.7985, 0.5184], ["O", "2i", 0.2894, 0.6749, 0.3657], ["O", "2i", 0.2905, 0.4965, 0.9505], ["O", "2i", 0.3808, 0.868, 0.3849], ["O", "2i", 0.4318, 0.4756, 0.1621], ["O", "2i", 0.4669, 0.194, 0.8457], ["N", "2i", 0.0334, 0.1801, 0.8398], ["N", "2i", 0.0858, 0.3905, 0.7472], ["N", "2i", 0.2215, 0.3293, 0.5417], ["N", "2i", 0.2462, 0.0855, 0.5282], ["N", "2i", 0.2733, 0.7773, 0.4238], ["N", "2i", 0.3531, 0.2322, 0.3586], ["H", "2i", 0.0325, 0.6404, 0.0602], ["H", "2i", 0.0046, 0.5897, 0.8069], ["H", "2i", 0.0442, 0.5868, 0.6415], ["H", "2i", 0.1497, 0.9493, 0.6764], ["H", "2i", 0.2909, 0.0023, 0.4729], ["H", "2i", 0.3046, 0.6698, 0.6958], ["H", "2i", 0.3535, 0.3317, 0.3167], ["H", "2i", 0.5551, 0.2448, 0.8689], ["H", "2i", 0.3517, 0.1604, 0.3], ["H", "2i", 0.3985, 0.4985, 0.6564], ["H", "2i", 0.3843, 0.4836, 0.077], ["H", "2i", 0.5226, 0.1691, 0.7608], ["Cl", "2i", 0.1866, 0.1143, 0.1359], ["Cl", "2i", 0.3202, 0.8449, 0.905]], "relaxed_in": "r²SCAN+rVV10", "starting_structure": "a measured one from the Crystallography Open Database"}, "ground_state": {"method": "r²SCAN+rVV10", "program": "dft", "energy_above_hull_meV_per_atom": 246, "magnetic_order": "none"}, "notes_on_the_results": {"notes": ["Without the coupling, neither edge is a threefold level that lies clear of the other bands, so no split-off energy is given."]}, "run_times": {"this_property": ["r²SCAN single point, 2 runs (70 atoms): 11 s (18 k-points) and 26 s (60 k-points) on 16 vCPUs (AMD EPYC).", "r²SCAN single point with band energies, 3 runs (70 atoms, 18 k-points): from 20 s (bands at 15 k-points) to 45 s (bands at 87 k-points) on 16 vCPUs (AMD EPYC), summing to 1.7 min.", "r²SCAN+SOC single point with band energies (70 atoms, 18 k-points, with a search for the band edges over many further k-points): 45 s on 16 vCPUs (AMD EPYC).", "Together these used 49 vCPU-minutes."]}}